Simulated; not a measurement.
{"formula": "C16H12Cl2O3", "space_group": "Cc", "property": "electric field gradients and quadrupole couplings", "method": {"name": "r²SCAN+rVV10", "program": "dft", "known_error": "In our tests on 74 crystals, 83 quadrupole couplings of various elements lay typically 10% from the measured ones, and within 25% four times in five, though small ones can be far off."}, "notes": ["The gradients are for atoms at rest. Vzz is the tensor's principal value of largest size. A coupling is the size of eQVzz/h, for the isotope's tabulated quadrupole moment Q (Stone, IAEA, INDC(NDS)-0833, 2021). A site's number counts its element's sites in the structure's order.", "Our tests had no ²H. Where water or a CH₃, NH₃ or NH₄ group turns, a measured coupling is an average, and can be far smaller.", "The remaining notes are on the crystal's structure and ground state.", "In a crystal of molecules, the gap in r²SCAN+rVV10 was typically 35 to 45% narrower than by G₀W₀ in our tests."], "caution": "Some of these results are doubtful; see the notes after them.", "values": {"sites": {"C1": {"Vzz_1e21_V_per_m2": 3.58, "asymmetry": 0.12}, "C2": {"Vzz_1e21_V_per_m2": 2.57, "asymmetry": 0.28}, "C3": {"Vzz_1e21_V_per_m2": 2.45, "asymmetry": 0.28}, "C4": {"Vzz_1e21_V_per_m2": -3.76, "asymmetry": 0.42}, "C5": {"Vzz_1e21_V_per_m2": -3.72, "asymmetry": 0.36}, "C6": {"Vzz_1e21_V_per_m2": 2.53, "asymmetry": 0.28}, "C7": {"Vzz_1e21_V_per_m2": 2.58, "asymmetry": 0.26}, "C8": {"Vzz_1e21_V_per_m2": 3.58, "asymmetry": 0.11}, "C9": {"Vzz_1e21_V_per_m2": 3.42, "asymmetry": 0.0}, "C10": {"Vzz_1e21_V_per_m2": 2.3, "asymmetry": 0.32}, "C11": {"Vzz_1e21_V_per_m2": 5.07, "asymmetry": 0.16}, "C12": {"Vzz_1e21_V_per_m2": 0.63, "asymmetry": 0.85}, "C13": {"Vzz_1e21_V_per_m2": 3.53, "asymmetry": 0.44}, "C14": {"Vzz_1e21_V_per_m2": 5.05, "asymmetry": 0.13}, "C15": {"Vzz_1e21_V_per_m2": 2.27, "asymmetry": 0.36}, "C16": {"Vzz_1e21_V_per_m2": 3.55, "asymmetry": 0.07}, "H1": {"Vzz_1e21_V_per_m2": 2.87, "asymmetry": 0.06, "isotope": "2H", "quadrupole_coupling_size_MHz": 0.198, "highest_NQR_line_MHz": 0.152}, "H2": {"Vzz_1e21_V_per_m2": 2.86, "asymmetry": 0.07, "isotope": "2H", "quadrupole_coupling_size_MHz": 0.198, "highest_NQR_line_MHz": 0.151}, "H3": {"Vzz_1e21_V_per_m2": 2.85, "asymmetry": 0.06, "isotope": "2H", "quadrupole_coupling_size_MHz": 0.197, "highest_NQR_line_MHz": 0.151}, "H4": {"Vzz_1e21_V_per_m2": 2.87, "asymmetry": 0.06, "isotope": "2H", "quadrupole_coupling_size_MHz": 0.198, "highest_NQR_line_MHz": 0.152}, "H5": {"Vzz_1e21_V_per_m2": 2.83, "asymmetry": 0.03, "isotope": "2H", "quadrupole_coupling_size_MHz": 0.196, "highest_NQR_line_MHz": 0.148}, "H6": {"Vzz_1e21_V_per_m2": 2.87, "asymmetry": 0.07, "isotope": "2H", "quadrupole_coupling_size_MHz": 0.199, "highest_NQR_line_MHz": 0.152}, "H7": {"Vzz_1e21_V_per_m2": 2.64, "asymmetry": 0.05, "isotope": "2H", "quadrupole_coupling_size_MHz": 0.182, "highest_NQR_line_MHz": 0.139}, "H8": {"Vzz_1e21_V_per_m2": 2.66, "asymmetry": 0.03, "isotope": "2H", "quadrupole_coupling_size_MHz": 0.184, "highest_NQR_line_MHz": 0.139}, "H9": {"Vzz_1e21_V_per_m2": 3.77, "asymmetry": 0.16, "isotope": "2H", "quadrupole_coupling_size_MHz": 0.261, "highest_NQR_line_MHz": 0.206}, "H10": {"Vzz_1e21_V_per_m2": 2.58, "asymmetry": 0.06, "isotope": "2H", "quadrupole_coupling_size_MHz": 0.178, "highest_NQR_line_MHz": 0.136}, "H11": {"Vzz_1e21_V_per_m2": 2.83, "asymmetry": 0.07, "isotope": "2H", "quadrupole_coupling_size_MHz": 0.196, "highest_NQR_line_MHz": 0.15}, "H12": {"Vzz_1e21_V_per_m2": 2.83, "asymmetry": 0.03, "isotope": "2H", "quadrupole_coupling_size_MHz": 0.196, "highest_NQR_line_MHz": 0.148}, "O1": {"Vzz_1e21_V_per_m2": -17.9, "asymmetry": 0.26, "isotope": "17O", "quadrupole_coupling_size_MHz": 11.1, "highest_NQR_line_MHz": 3.28}, "O2": {"Vzz_1e21_V_per_m2": -17.0, "asymmetry": 0.92, "isotope": "17O", "quadrupole_coupling_size_MHz": 10.5, "highest_NQR_line_MHz": 2.82}, "O3": {"Vzz_1e21_V_per_m2": -17.9, "asymmetry": 0.29, "isotope": "17O", "quadrupole_coupling_size_MHz": 11.1, "highest_NQR_line_MHz": 3.26}, "Cl1": {"Vzz_1e21_V_per_m2": 34.8, "asymmetry": 0.17, "Vzz_axis": "towards a neighbouring C", "isotope": "35Cl", "quadrupole_coupling_size_MHz": 68.7, "highest_NQR_line_MHz": 34.5}, "Cl2": {"Vzz_1e21_V_per_m2": 35.1, "asymmetry": 0.17, "Vzz_axis": "towards a neighbouring C", "isotope": "35Cl", "quadrupole_coupling_size_MHz": 69.3, "highest_NQR_line_MHz": 34.8}}}, "structure": {"cell": {"a": 34.512, "b": 7.086, "c": 5.54, "beta": 97.21}, "sites": [["C", "4a", 0, 0.1685, 0], ["C", "4a", 0.0165, 0.3298, 0.5674], ["C", "4a", 0.0386, 0.1854, 0.9575], ["C", "4a", 0.0463, 0.2661, 0.7397], ["C", "4a", 0.2058, 0.2616, 0.2145], ["C", "4a", 0.214, 0.1808, -0.0028], ["C", "4a", 0.2354, 0.3308, 0.3848], ["C", "4a", 0.2525, 0.1712, 0.952], ["C", "4a", 0.2739, 0.3179, 0.3382], ["C", "4a", 0.2828, 0.24, 0.1203], ["C", "4a", 0.3235, 0.2334, 0.0589], ["C", "4a", 0.356, 0.2933, 0.2519], ["C", "4a", 0.3957, 0.2358, 0.1885], ["C", "4a", 0.4287, 0.3007, 0.3816], ["C", "4a", 0.4693, 0.27, 0.329], ["C", "4a", 0.478, 0.1894, 0.1115], ["H", "4a", 0.0233, 0.3928, 0.4002], ["H", "4a", 0.0623, 0.137, 0.0897], ["H", "4a", 0.1904, 0.1277, 0.8673], ["H", "4a", 0.2283, 0.393, 0.5519], ["H", "4a", 0.2598, 0.1096, 0.7846], ["H", "4a", 0.2967, 0.3681, 0.4748], ["H", "4a", 0.3515, 0.235, 0.4291], ["H", "4a", 0.3549, 0.4476, 0.2709], ["H", "4a", 0.3891, 0.0198, 0.8045], ["H", "4a", 0.4005, 0.297, 0.0135], ["H", "4a", 0.4551, 0.141, -0.0259], ["H", "4a", 0.493, 0.3949, 0.6668], ["O", "4a", 0.33, 0.1859, 0.8553], ["O", "4a", 0.3982, 0.036, 0.1611], ["O", "4a", 0.4218, 0.3723, 0.5719], ["Cl", "4a", 0.0941, 0.2875, 0.6781], ["Cl", "4a", 0.1582, 0.2756, 0.2776]], "relaxed_in": "r²SCAN+rVV10", "starting_structure": "a measured one from the Crystallography Open Database"}, "ground_state": {"method": "r²SCAN+rVV10", "program": "dft", "energy_above_hull_meV_per_atom": 236, "magnetic_order": "none"}, "notes_on_the_results": {"notes": ["By Löwdin's projections, Cl1's p orbital along the axis of Vzz holds 1.27 electrons, and the two across it 1.93 each on average; Cl2's p orbital along the axis of Vzz holds 1.27 electrons, and the two across it 1.93 each on average. These counts move charge from anions to cations, so they compare only between sites with like neighbours, and to about 0.03 electron. In our tests such counts followed large changes of a gradient, but not always those of about 10%.", "Where the asymmetry is near 1, Vzz's sign and axis say little.", "The remaining notes are on the crystal's structure and ground state.", "Its volume ends 7% smaller than in the measured structure from which it began. The calculation leaves out thermal and zero-point expansion."]}, "run_times": {"this_property": ["r²SCAN+rVV10 single point with electric field gradients (66 atoms, 72 k-points): 51 s on 16 vCPUs (Intel Xeon).", "r²SCAN+rVV10 single point (66 atoms, 72 k-points): 80 s on 16 vCPUs (Intel Xeon).", "Together these used 35 vCPU-minutes."]}}